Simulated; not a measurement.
{"formula": "MnInSn2Se5", "space_group": "Cmc2_1", "property": "one free layer's structure and bands, and the energy to peel it off the crystal", "method": {"name": "r²SCAN+rVV10, with HSE06 for the gap that is marked so", "program": "dft", "known_error": "Layers with moments or a Hubbard U are all but untested against measurement, and in our tests of r²SCAN+rVV10 on others its exfoliation energies lay within the wide scatter of measurements for three crystals and 35% under the one measurement for a fourth, the gaps of 11 monolayers were on average a fifth narrower than tunnelling spectra give on a substrate (which itself narrows them), and the ionisation energies of three dichalcogenides were within 0.15 eV of the usual values on a substrate, so that with the narrow gaps their affinities came out 0.4 to 0.6 eV too large, while wide-gap BN's ionisation energy was 1.5 eV too small. Those tests were all without HSE06."}, "notes": ["Energies are for each Å² that the layer has in the crystal.", "X lies along the layer's a, and Y along its b.", "The layer's other figures leave out spin–orbit coupling.", "The free layer keeps the order of spins that it has within the crystal, and no other was tried.", "The layer was relaxed with about 14 Å of vacuum between its images, keeping its symmetry, and wasn't tested for distortions or unstable vibrations. Its cell is converged to about 0.3% by its stress, with any steps made between relaxations in fixed cells.", "The space group and the ground state are the bulk crystal's, as are the sizes of the errors in the later notes, though their warnings about the method hold for the layer too.", "The remaining notes are on the crystal's structure and ground state.", "Without a U, r²SCAN+rVV10 can turn an insulating sulfide or selenide with moments into a metal, as r²SCAN did GaV₄S₈ in our tests, though most such metals had no gap in HSE06 either.", "r²SCAN+rVV10 can give a metal moments that are too large, or that the real one lacks, and can choose the wrong order."], "caution": "Some of these results are doubtful; see the notes after them.", "structure": {"free_layer": {"layer_group_in_its_standard_setting": "pm2_1b", "cell": {"a": 3.821, "b": 12.1, "gamma": 90.0}, "columns": ["element", "x", "y", "height_Å", "moment_within_its_sphere_μB"], "atoms": [["Mn", 0.0, 0.0544, -4.12, 3.94], ["Mn", 0.0, 0.5544, 4.12, 3.94], ["In", 0.5, 0.865, -1.953, 0.01], ["In", 0.5, 0.365, 1.953, 0.01], ["Sn", 0.5, 0.2881, -5.394, 0.01], ["Sn", 0.0, 0.1694, -0.37, -0.02], ["Sn", 0.0, 0.6694, 0.37, -0.02], ["Sn", 0.5, 0.7881, 5.394, 0.01], ["Se", 0.0, 0.1563, -6.376, 0.05], ["Se", 0.5, 0.9152, -4.446, -0.11], ["Se", 0.5, 0.1637, -3.039, -0.12], ["Se", 0.5, 0.6512, -1.6, -0.03], ["Se", 0.0, 0.9364, -0.408, 0.01], ["Se", 0.0, 0.4364, 0.408, 0.01], ["Se", 0.5, 0.1512, 1.6, -0.03], ["Se", 0.5, 0.6637, 3.039, -0.12], ["Se", 0.5, 0.4152, 4.446, -0.11], ["Se", 0.0, 0.6563, 6.376, 0.05]], "relaxed_in": "r²SCAN+rVV10"}, "bulk_crystal": {"cell": {"a": 3.887, "b": 19.198, "c": 12.752}, "sites": [["Mn", "4a", 0, 0.2254, 0], ["In", "4a", 0, 0.4279, 0.4377], ["Sn", "4a", 0, 0.0987, 0.2608], ["Sn", "4a", 0, 0.1367, 0.6375], ["Se", "4a", 0, 0.0354, 0.0564], ["Se", "4a", 0, 0.2846, 0.6318], ["Se", "4a", 0, 0.3002, 0.3717], ["Se", "4a", 0, 0.3592, 0.9887], ["Se", "4a", 0, 0.4966, 0.2643]], "relaxed_in": "r²SCAN+rVV10", "starting_structure": "a calculated one from the Alexandria database"}}, "values": {"exfoliation_energy_meV_per_Å2": 32.6, "exfoliation_energy_meV_per_atom": 90, "exfoliation_energy_without_relaxing_the_layer_meV_per_Å2": 48.6, "layer_band_gap_eV": 0.13, "layer_gap_is_direct": false, "layer_least_direct_gap_within_one_spin_eV": 0.46, "layer_valence_top_at": "Γ", "layer_conduction_bottom_at": "a point 0.5 of the way from Γ to X", "layer_band_gap_hse06_eV": 0.26, "layer_band_gap_with_spin_orbit_eV": 0.11, "layer_ionisation_energy_eV": 5.13, "layer_electron_affinity_eV": 5.0, "layer_magnetic_order": "ferromagnetic", "layer_net_moment_μB_per_formula_unit": 4.0, "layer_thickness_between_outermost_nuclei_Å": 12.75, "layer_strain_when_freed_percent": {"least": -5.1, "greatest": -1.7}, "layer_spacing_in_the_crystal_Å": 9.6, "shortest_contact_between_layers_Å": 3.46}, "ground_state": {"method": "r²SCAN+rVV10", "program": "dft", "energy_above_hull_meV_per_atom": 69, "magnetic_order": "ferromagnetic"}, "notes_on_the_results": {"notes": ["The layer changes its shape when it's freed, with atoms moving by up to 2.4 Å.", "Where the edges lie is less sure than the gap, since other valleys may come close.", "In HSE06, by the DFT code, at the same positions and without spin–orbit coupling, the layer's gap is 0.26 eV. The crystal's gap in HSE06 is zero.", "In the DFT code's r²SCAN+rVV10, the layer's gap is 0.11 eV with spin–orbit coupling and 0.13 eV without. The run with the coupling was started with the spins along the layer's normal.", "The layer's energy falls unusually far as it relaxes. That may mean that its electrons have settled in another state than the crystal's, and then its values are false.", "r²SCAN can give a metal moments that the real one lacks, so the layer's may be false, and so may the gap that it has with them.", "The shortest contact between the crystal's layers is Sn–Se, which may be partly a chemical bond, unlike those in the van der Waals crystals of our tests."]}, "run_times": {"this_property": ["r²SCAN+rVV10 single point, 5 runs (18 atoms, spin-polarised): from 26 s (24 k-points, cell with vacuum) to 2.9 min (490 k-points) on 16 vCPUs (AMD EPYC), summing to 8.6 min.", "r²SCAN+rVV10 relaxation in a fixed cell, 6 runs (18 atoms, 70 k-points, spin-polarised, cell with vacuum): from 89 s (7 steps) to 3.4 min (15 steps) on 16 vCPUs (AMD EPYC), summing to 14 min.", "r²SCAN+rVV10 single point with band energies, 7 runs (18 atoms, spin-polarised, cell with vacuum): from 26 s (24 k-points, bands at 7 k-points) to 1.7 min (24 k-points, bands at 49 k-points) on 16 vCPUs, summing to 6.0 min.", "HSE06 single point with band energies, 6 runs (18 atoms, spin-polarised): from 2.2 min (6 k-points, bands at 8 k-points, cell with vacuum) to 7.2 min (6 k-points, bands at 7 k-points, cell with vacuum) on 32 vCPUs, summing to 24 min.", "PBEsol+U single point, 4 runs (18 atoms, spin-polarised): from 22 s (10 k-points) to 47 s (4 k-points, cell with vacuum) on 4 vCPUs, summing to 2.1 min.", "PBEsol+U search for the lowest filling of the orbitals, 2 runs (18 atoms, spin-polarised, light settings): 44 s (10 k-points) and 2.0 min (4 k-points, cell with vacuum) on 4 vCPUs.", "r²SCAN+rVV10+SOC single point with band energies (18 atoms, 12 k-points, bands at 19 k-points, cell with vacuum): 83 s on 16 vCPUs (AMD EPYC).", "Together these used 21 vCPU-hours."]}}